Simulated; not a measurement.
{"formula": "Ti3B2", "space_group": "P4/mbm", "property": "surface energy and work function", "of": {"face": "(1 0 0)", "termination": "Ti, with B at 0.46 Å beneath it as cut"}, "method": {"name": "r²SCAN on a slab", "program": "dft", "known_error": "In our r²SCAN tests on four faces of Fe and Ni, work functions were 0.25 to 1.0 eV too low, and Fe's mean surface energy matched measurement; other magnets' are untested."}, "notes": ["The slab was started in the crystal's magnetic order, and no other was tried at the face.", "The surface stress is rough: in our test on one face of a metal, it went from 0.8 to 1.9 N/m with the mesh and the thickness.", "The moments are sizes, for each element's outermost atoms, however deep those lie. Each is within a sphere whose radius is about 0.4 of its atom's shortest bond, so a change in that bond at the face changes the value by that alone.", "The cut breaks 40.9 Ti–Ti (2.75 to 3.14 Å) and 30.7 Ti–B (2.47 to 2.48 Å) bonds per nm², for the two new faces together.", "The slab is bare and stoichiometric. A learned potential (PET-OMat) chose its cut and starting positions, from which r²SCAN relaxed it. A reconstruction may have been missed, and no other thickness was tried.", "The remaining notes are on the crystal's structure and ground state.", "r²SCAN can give a metal moments that are too large, or that the real one lacks, and can choose the wrong order."], "caution": "Some of these results are doubtful; see the notes after them.", "structure": {"cell": {"a": 6.048, "c": 3.235}, "sites": [["Ti", "2a", 0, 0, 0], ["Ti", "4h", 0.1791, 0.6791, 0.5], ["B", "4g", 0.3968, 0.8968, 0]], "relaxed_in": "r²SCAN", "starting_structure": "a calculated one from the Open Quantum Materials Database", "slab": {"atoms": 40, "thickness_A": 12.1, "surface_cell": {"a": 6.05, "b": 6.47, "gamma": 90.0}}}, "values": {"surface_energy_J_per_m2": 2.62, "work_function_eV": 3.61, "tensile_surface_stress_averaged_over_directions_N_per_m": 1.7, "outer_atoms_move_out_from_slab_middle_A": {"Ti": -0.13}, "moment_within_spheres_of_topmost_atoms_μB": {"Ti": 0.0}, "their_moment_within_spheres_in_the_crystal_μB": {"Ti": 0.0}}, "ground_state": {"method": "r²SCAN", "program": "dft", "energy_above_hull_meV_per_atom": 77, "magnetic_order": "antiferromagnetic"}, "notes_on_the_results": {"notes": ["Those differ slightly, which adds to the error of any difference between the runs, and can by itself fail a check."]}, "run_times": {"this_property": ["The learned potential PET-OMat, first guess at the structure, which DFT may not use (20 atoms): 8 s on 4 vCPUs (Intel Xeon).", "The learned potential PET-OMat, screening and relaxations of candidate slabs, 5 runs: from 30 s (at most 96 atoms, 1 face) to 2.9 min (at most 96 atoms, 8 faces) on 16 vCPUs, summing to 7.2 min.", "r²SCAN relaxation in a fixed cell, 4 runs (spin-polarised, cell with vacuum, 5 steps): from 77 s (40 atoms, 36 k-points) to 3.3 min (60 atoms, 30 k-points) on 16 vCPUs, summing to 8.5 min.", "r²SCAN single point, 7 runs (spin-polarised): from 25 s (20 atoms, 891 k-points) to 2.6 min (60 atoms, 63 k-points, cell with vacuum) on 16 vCPUs, summing to 9.3 min.", "r²SCAN relaxation in a fixed cell (40 atoms, 36 k-points, spin-polarised, cell with vacuum, 5 steps): 8.3 min on 16 vCPUs (AMD EPYC).", "Together these used 8.9 vCPU-hours.", "These runs were for 4 cuts of its faces together."]}}